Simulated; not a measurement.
{"material": "amorphous Ho₂O₃ on 4H-SiC", "family": "amorphous insulators on GaN and silicon carbide", "design": {"channel": "4H-SiC", "host": "Ho", "guest": null, "share": 0.5, "nitrogen": 0}, "what": "one cell of amorphous Ho₂O₃", "formula": "Ho38O57", "method": "Quenched from the melt with the learned potential PET-MAD, which also gave the vibrations, and relaxed with its cell in r²SCAN (our DFT code). The gap with vibrations is from one snapshot, so its difference from the gap at rest is noisy. A gap is at Γ. It passes over one filled level for every 20 anions, and up to as many empty ones that are spread over fewer than ten atoms. The optical permittivity is from r²SCAN in VASP.", "check_against_measurements": {"summary": "Barriers for holes were compared with 18 photoemission values from three groups, mostly of simple oxides on GaN. A change of insulator within one group's values was 0.63 eV off, against 1.03 eV for predicting no change, but among the metal oxides alone it was hardly better than predicting no change. Barriers for electrons failed the same check (1.6 eV off, no better than no change), and oxynitrides, the interface's own dipole and the other properties are unchecked.", "properties": {"barrier for holes": {"bar": "missed, with an error in a change of 0.63 eV, where 0.5 was allowed and predicting no change gives 1.03", "least_change_taken_as_resolved": "0.65 eV"}}, "failed": {"barrier for electrons": "an error in a change of 1.63 eV, against a bar of 0.50 and 1.60 for predicting no change"}}, "known_limit": "Against 12 measured cases on GaN and SiC, ten of this method's conduction edges were within about 0.8 eV, as often high as low. MgO's was about 3 eV too low, and that of an oxide of Al and Ti 1.5 eV too high. So a change in the barrier for electrons between insulators was no better than predicting none. Where our DFT code holds a lanthanide's 4f shell in the core, it uses pslibrary's PAW files with an added f projector. That projector was set by agreement with VASP, so a repeat in VASP isn't wholly independent.", "caveats": ["The learned potential treated Ho as Y. DFT has Ho with its 4f shell in the core, so the edges leave out any 4f levels.", "By our own rule, a cell is partly crystallised if its cations' strongest Bragg peak is over half a perfect crystal's. Glassy ones have 0.15 to 0.4 of it, and some lie between.", "The hybrid's gaps of these glasses can miss those of real films by about 2 eV either way. Silica's is 9.9 eV against a measured 8.9 (Afanas'ev and Stesmans, 2000), and MgO's barriers on GaN are 2.3 eV for holes and 0.1 for electrons, against a measured 1.2 and 2.8 (Supardan and colleagues, 2019)."], "quench_ps": 13.8, "partly_crystallised": false, "density_g_cm3": 8.294, "optical_permittivity_zz": 3.772, "gap_ev": {"r2scan": 3.538, "hse06": 4.561, "dielectric_dependent_pbe0": 5.428, "dielectric_dependent_pbe0_with_vibrations": 5.102}, "cations": {"Ho": {"anions_around": 5.868, "median_bond_angstrom": 2.26}}, "largest_force_left_ev_angstrom": 0.039, "structure_from_learned_potential": {"lattice_angstrom": [[11.406, 0.0, 0.0], [0.0, 11.406, 0.0], [0.0, 0.0, 11.406]], "sites_fractional": [["O", 0.2128, 0.8455, 0.0314], ["Ho", 0.984, 0.1867, 0.5048], ["Ho", 0.0366, 0.4748, 0.4274], ["O", 0.6381, 0.8614, 0.3623], ["Ho", 0.0974, 0.3343, 0.1604], ["Ho", 0.7702, 0.7495, 0.2617], ["O", 0.1948, 0.0156, 0.2271], ["O", 0.4501, 0.1516, 0.2434], ["O", 0.9255, 0.7961, 0.1558], ["O", 0.8306, 0.5886, 0.8534], ["Ho", 0.8245, 0.2226, 0.2516], ["O", 0.8015, 0.2259, 0.0606], ["Ho", 0.2796, 0.1366, 0.3461], ["O", 0.2815, 0.6653, 0.8312], ["Ho", 0.857, 0.9808, 0.7346], ["Ho", 0.0326, 0.633, 0.1828], ["Ho", 0.1431, 0.803, 0.8651], ["O", 0.8823, 0.8392, 0.3881], ["Ho", 0.5906, 0.5231, 0.1635], ["O", 0.4368, 0.9118, 0.0974], ["Ho", 0.7678, 0.9813, 0.444], ["Ho", 0.8603, 0.733, 0.9787], ["O", 0.7105, 0.3773, 0.2777], ["O", 0.0754, 0.5349, 0.7383], ["O", 0.5098, 0.2604, 0.7017], ["O", 0.5458, 0.6407, 0.842], ["O", 0.5558, 0.6743, 0.6155], ["O", 0.9887, 0.3041, 0.3187], ["Ho", 0.9534, 0.7652, 0.5498], ["O", 0.9686, 0.463, 0.0727], ["Ho", 0.4748, 0.0933, 0.8114], ["O", 0.3914, 0.2791, 0.4529], ["O", 0.808, 0.1105, 0.5798], ["O", 0.7246, 0.3906, 0.7753], ["O", 0.1755, 0.1525, 0.5106], ["O", 0.1465, 0.5004, 0.2721], ["O", 0.6741, 0.1205, 0.334], ["O", 0.7445, 0.8405, 0.8721], ["Ho", 0.0318, 0.9226, 0.2841], ["Ho", 0.5579, 0.2769, 0.3611], ["Ho", 0.5189, 0.7225, 0.4336], ["Ho", 0.5515, 0.4648, 0.6927], ["O", 0.8228, 0.6078, 0.5919], ["O", 0.963, 0.3453, 0.8592], ["O", 0.0062, 0.8478, 0.7215], ["Ho", 0.4245, 0.7644, 0.7374], ["O", 0.9182, 0.0764, 0.3505], ["Ho", 0.3988, 0.5408, 0.9337], ["Ho", 0.231, 0.7752, 0.4432], ["O", 0.3934, 0.8459, 0.3442], ["O", 0.0952, 0.9069, 0.476], ["O", 0.1729, 0.0027, 0.855], ["O", 0.9005, 0.588, 0.3274], ["O", 0.7781, 0.8577, 0.6117], ["O", 0.3337, 0.0924, 0.6852], ["Ho", 0.0403, 0.1526, 0.8794], ["Ho", 0.7576, 0.4935, 0.4319], ["O", 0.1343, 0.1889, 0.0383], ["O", 0.0482, 0.6721, 0.9776], ["O", 0.3669, 0.4562, 0.7253], ["Ho", 0.9003, 0.4706, 0.7067], ["O", 0.7126, 0.6642, 0.0875], ["O", 0.2537, 0.4319, 0.0142], ["O", 0.257, 0.2905, 0.2451], ["Ho", 0.0937, 0.4954, 0.9206], ["Ho", 0.3113, 0.4449, 0.3652], ["Ho", 0.6956, 0.237, 0.6683], ["O", 0.6387, 0.6147, 0.3365], ["Ho", 0.3936, 0.2965, 0.0986], ["O", 0.9133, 0.0218, 0.9205], ["O", 0.9028, 0.3699, 0.5381], ["O", 0.0133, 0.1106, 0.6897], ["Ho", 0.7463, 0.0549, 0.9857], ["O", 0.6835, 0.1, 0.8094], ["Ho", 0.2293, 0.572, 0.641], ["O", 0.6296, 0.3834, 0.5292], ["Ho", 0.1703, 0.9964, 0.6471], ["O", 0.529, 0.4168, 0.0143], ["O", 0.2705, 0.8121, 0.6348], ["O", 0.0979, 0.6436, 0.5098], ["O", 0.4503, 0.6545, 0.0898], ["Ho", 0.5696, 0.8005, 0.9955], ["Ho", 0.3197, 0.7813, 0.1668], ["Ho", 0.7163, 0.7102, 0.7271], ["Ho", 0.5406, 0.9811, 0.2419], ["O", 0.6777, 0.9261, 0.1121], ["Ho", 0.2584, 0.0306, 0.0359], ["O", 0.1972, 0.4143, 0.5274], ["O", 0.1516, 0.7582, 0.2679], ["O", 0.4651, 0.4135, 0.255], ["O", 0.3534, 0.6146, 0.4597], ["Ho", 0.3184, 0.2721, 0.621], ["O", 0.4032, 0.1515, 0.9741], ["Ho", 0.8123, 0.3979, 0.9618], ["O", 0.4912, 0.8994, 0.842]]}, "structure_after_r2scan": {"lattice_angstrom": [[11.482, 0.067, -0.081], [0.067, 11.057, 0.092], [-0.081, 0.092, 11.324]], "sites_fractional": [["O", 0.2143, 0.842, 0.0345], ["Ho", 0.984, 0.184, 0.5023], ["Ho", 0.0378, 0.4751, 0.4288], ["O", 0.6359, 0.8632, 0.3637], ["Ho", 0.0941, 0.3273, 0.1687], ["Ho", 0.7666, 0.7549, 0.2558], ["O", 0.186, 0.0241, 0.2252], ["O", 0.4474, 0.1519, 0.2466], ["O", 0.9238, 0.8007, 0.1537], ["O", 0.8343, 0.5896, 0.8509], ["Ho", 0.8197, 0.225, 0.2501], ["O", 0.8003, 0.2238, 0.0597], ["Ho", 0.283, 0.1266, 0.3509], ["O", 0.286, 0.6706, 0.8316], ["Ho", 0.8598, 0.9822, 0.7344], ["Ho", 0.0309, 0.6336, 0.1822], ["Ho", 0.1433, 0.8002, 0.8684], ["O", 0.8799, 0.8376, 0.386], ["Ho", 0.592, 0.5181, 0.1634], ["O", 0.4364, 0.9083, 0.0959], ["Ho", 0.7667, 0.982, 0.4432], ["Ho", 0.8604, 0.7337, 0.9776], ["O", 0.7071, 0.38, 0.2786], ["O", 0.0789, 0.5329, 0.7421], ["O", 0.5111, 0.2618, 0.7005], ["O", 0.5468, 0.6378, 0.84], ["O", 0.5553, 0.6774, 0.6133], ["O", 0.9846, 0.303, 0.3219], ["Ho", 0.9549, 0.7674, 0.5497], ["O", 0.9676, 0.4591, 0.0744], ["Ho", 0.477, 0.0968, 0.8156], ["O", 0.3928, 0.2755, 0.4559], ["O", 0.8098, 0.1123, 0.5792], ["O", 0.7262, 0.3935, 0.7726], ["O", 0.1772, 0.1524, 0.5126], ["O", 0.1436, 0.4965, 0.2724], ["O", 0.6726, 0.122, 0.3293], ["O", 0.7453, 0.8434, 0.8698], ["Ho", 0.0283, 0.9242, 0.2827], ["Ho", 0.5563, 0.279, 0.3636], ["Ho", 0.5175, 0.7225, 0.4306], ["Ho", 0.5513, 0.4675, 0.6913], ["O", 0.8239, 0.6101, 0.591], ["O", 0.9603, 0.3441, 0.8608], ["O", 0.0092, 0.8488, 0.7209], ["Ho", 0.4257, 0.7669, 0.7358], ["O", 0.913, 0.0761, 0.3499], ["Ho", 0.3997, 0.5367, 0.9313], ["Ho", 0.2306, 0.7792, 0.44], ["O", 0.3911, 0.8576, 0.343], ["O", 0.0916, 0.911, 0.4748], ["O", 0.1724, 0.0032, 0.8569], ["O", 0.9009, 0.587, 0.3255], ["O", 0.7803, 0.8596, 0.6118], ["O", 0.3368, 0.0873, 0.689], ["Ho", 0.0386, 0.1515, 0.8796], ["Ho", 0.7603, 0.4961, 0.432], ["O", 0.1393, 0.1977, 0.0315], ["O", 0.0474, 0.6701, 0.9784], ["O", 0.3688, 0.4591, 0.7266], ["Ho", 0.9042, 0.4696, 0.707], ["O", 0.7171, 0.6559, 0.0827], ["O", 0.2561, 0.4368, 0.0174], ["O", 0.2553, 0.2862, 0.2506], ["Ho", 0.0922, 0.4878, 0.9261], ["Ho", 0.3085, 0.4426, 0.3664], ["Ho", 0.6953, 0.2379, 0.6673], ["O", 0.6387, 0.6177, 0.3332], ["Ho", 0.3884, 0.2958, 0.1028], ["O", 0.9154, 0.017, 0.9229], ["O", 0.9056, 0.3707, 0.5381], ["O", 0.0134, 0.1122, 0.6904], ["Ho", 0.7493, 0.049, 0.9851], ["O", 0.6857, 0.1013, 0.8115], ["Ho", 0.228, 0.5772, 0.6445], ["O", 0.6303, 0.3853, 0.5283], ["Ho", 0.1701, 0.9967, 0.6496], ["O", 0.5263, 0.4091, 0.0176], ["O", 0.2698, 0.8087, 0.6313], ["O", 0.0985, 0.6459, 0.5084], ["O", 0.4541, 0.6523, 0.0867], ["Ho", 0.5693, 0.7953, 0.9948], ["Ho", 0.3227, 0.7753, 0.1677], ["Ho", 0.7169, 0.7111, 0.7248], ["Ho", 0.5391, 0.9809, 0.2389], ["O", 0.678, 0.9169, 0.1142], ["Ho", 0.2573, 0.0315, 0.036], ["O", 0.2004, 0.4162, 0.5299], ["O", 0.1513, 0.759, 0.2662], ["O", 0.4616, 0.4158, 0.2566], ["O", 0.3534, 0.6177, 0.4505], ["Ho", 0.32, 0.2721, 0.6225], ["O", 0.4017, 0.1508, 0.9762], ["Ho", 0.8119, 0.4014, 0.9601], ["O", 0.4957, 0.8998, 0.8417]]}, "run_times": ["r²SCAN and HSE06 on the channel's crystal in our DFT code (8 atoms): 8 s on 16 vCPUs (Intel Xeon).", "melt, quench and vibrations of the glass with PET-MAD, 6 runs (95 atoms): 888 to 1,069 s each on 4 vCPUs (Intel Xeon).", "r²SCAN relaxation of the glass in our DFT code, 6 runs (95 atoms): 86 to 418 s each on 16 vCPUs (AMD EPYC).", "levels of the glass in our DFT code, once with HSE06 and twice with dielectric-dependent PBE0, 6 runs (95 atoms): 182 to 625 s each on 16 vCPUs (AMD EPYC, Intel Xeon).", "melt and quench of the insulator on the channel with PET-MAD, 10 runs (270 atoms): 905 to 1,355 s each on 16 vCPUs (AMD EPYC, Intel Xeon).", "r²SCAN relaxation of the stack in our DFT code, 10 runs (366 atoms): 257 to 642 s each on 16 vCPUs (AMD EPYC, Intel Xeon)."]}